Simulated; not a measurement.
{"formula": "Li6CoCl8", "space_group": "Fm-3m", "property": "effective masses", "method": {"name": "r²SCAN+U without spin–orbit coupling or phonons, as the bare bands' conductivity masses, averaged over each edge's carriers at 300 K", "program": "The DFT code and BoltzTraP2 26.3.1"}, "notes": ["The distance to the next band is the least at one k-point, among the states within 0.1 eV of the edge.", "The masses are averaged over magnetic domains.", "The moments are held in their order, which a real crystal may have lost at 300 K. Another order, even of nearly the same energy, can halve or double a heavy mass.", "Values are capped at 50 mₑ. A heavier mass is only rough, and the interpolation's noise can make it far too light.", "These masses can depend strongly on the U, and with the same U two codes differed by a quarter in one of our tests. Real carriers in such a crystal may hop as small polarons, which are left out.", "The remaining notes are on the crystal's structure and ground state.", "In our tests on five chlorides and bromides, the gap in r²SCAN with a U was up to 1.5 eV too narrow.", "r²SCAN+U can choose the wrong magnetic order, or give one to a crystal that really has none."], "caution": "Some of these results are doubtful; see the notes after them.", "values": {"electron_mass_mₑ": "over 50", "electron_density_of_states_mass_mₑ": 19, "effective_density_of_conduction_states_at_300_K_per_cm3": 2.1e+21, "distance_to_the_next_conduction_band_of_its_spin_eV": 0.64, "hole_mass_mₑ": 2.3, "hole_density_of_states_mass_mₑ": 3.3, "effective_density_of_valence_states_at_300_K_per_cm3": 1.5e+20, "distance_to_the_next_valence_band_of_its_spin_eV": 0.15}, "structure": {"cell": {"a": 10.231}, "sites": [["Li", "24d", 0, 0.25, 0.25], ["Co", "4a", 0, 0, 0], ["Cl", "8c", 0.25, 0.25, 0.25], ["Cl", "24e", 0.2402, 0, 0]], "relaxed_in": "r²SCAN+U (U = 2.3 eV on Co)", "starting_structure": "a measured one from the Crystallography Open Database"}, "ground_state": {"method": "r²SCAN+U", "program": "dft", "energy_above_hull_meV_per_atom": 0, "magnetic_order": "antiferromagnetic"}, "notes_on_the_results": {"notes": ["Electrons: 170 mₑ in all directions. Their density-of-states mass, with all bands and valleys, is 18.9 mₑ. At the edge's own wavevector, the next band of its spin lies 0.75 eV higher. Among the states within 0.1 eV of the edge, that vertical distance falls to about 0.64 eV.", "The magnetic cell is twice as large as the crystal's primitive cell. That folds the bands, so the next band can be the same one, brought from another wavevector.", "The remaining notes are on the crystal's structure and ground state.", "The spins lie 7.2 Å or more apart and hardly couple, so they would be paramagnetic at all but the lowest temperatures."], "on_the_method": {"known_error": "We have no test on magnets or on bands as narrow as its electrons', whose masses depend strongly on the functional and the U, and whose real carriers often hop as small polarons."}}, "run_times": {"this_property": ["r²SCAN+U single point with band energies, 6 runs (30 atoms, 108 k-points, spin-polarised): from 20 s (bands at 2 k-points) to 1.9 min (bands at 320 k-points) on 16 vCPUs (AMD EPYC), summing to 6.4 min.", "BoltzTraP2, band interpolation and Boltzmann transport (30 atoms, 10 bands, 454 irreducible k-points): 4 s on 4 vCPUs (AMD EPYC).", "Together these used 1.7 vCPU-hours."]}}